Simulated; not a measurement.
{"formula": "KCr(SeO4)2", "space_group": "C2/m", "property": "band gap", "method": {"name": "HSE06, without phonons or spin–orbit coupling", "program": "dft", "known_error": "In our tests on 44 magnetic insulators of 3d metals, HSE06 missed the measured gap, mostly an edge of absorption, by 0.7 eV on average, and was usually too wide."}, "notes": ["Whether the gap is direct is judged in the zone of the magnetic cell, which is twice as large as the crystal's primitive cell and folds its bands.", "Excitations within a partly filled d shell can absorb light far below this gap.", "The remaining notes are on the crystal's structure and ground state.", "r²SCAN can choose the wrong magnetic order, or give one to a crystal that really has none."], "values": {"band_gap_eV": 4.59, "gap_type": "indirect", "least_direct_gap_eV": 4.64}, "structure": {"cell": {"a": 8.261, "b": 5.394, "c": 7.913, "beta": 95.54}, "sites": [["K", "2a", 0, 0, 0], ["Cr", "2c", 0, 0, 0.5], ["Se", "4i", 0.3751, 0, 0.6974], ["O", "4i", 0.2375, 0, 0.5319], ["O", "4i", 0.3109, 0, 0.8834], ["O", "8j", 0.0065, 0.2524, 0.318]], "relaxed_in": "r²SCAN", "starting_structure": "a calculated one, made by putting other elements into a structure from the Materials Project or the Crystallography Open Database and relaxing it with the learned potential PET-OMat"}, "ground_state": {"method": "r²SCAN", "program": "dft", "energy_above_hull_meV_per_atom": 0, "band_gap_eV": 2.69, "magnetic_order": "antiferromagnetic"}, "run_times": {"this_property": ["HSE06 single point with band energies (24 atoms, 30 k-points, bands at 9 k-points, spin-polarised): 50 s on 16 vCPUs (AMD EPYC)."]}}